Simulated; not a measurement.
{"formula": "MnRhSbO6", "space_group": "C2/c", "property": "electric field gradients and quadrupole couplings", "method": {"name": "r²SCAN+U (U = 1.7 eV on Mn)", "program": "dft", "known_error": "In our tests on 74 crystals, none a known magnet or with a U, 83 quadrupole couplings lay typically 10% from the measured ones, but small ones can be far off, and in four salts with nearly degenerate d orbitals Fe's Mössbauer splittings were mostly 1.6 to 3 times too large."}, "notes": ["The gradients are for atoms at rest. Vzz is the tensor's principal value of largest size. A coupling is the size of eQVzz/h, for the isotope's tabulated quadrupole moment Q (Stone, IAEA, INDC(NDS)-0833, 2021). A site's number counts its element's sites in the structure's order.", "Spin–orbit coupling is left out, which can move the gradients at and beside Sb. In our tests it moved some heavy elements' by next to nothing, and Bi's in Bi₂Se₃ by over half.", "The gradients are those of the magnetic state, whose order, uneven filling of the orbitals or slight distortion can give a site a gradient or an asymmetry that the structure's symmetry forbids. Where it makes a site's atoms differ, the largest is given. An NQR line leaves out the hyperfine field of that order, which would split it.", "The remaining notes are on the crystal's structure and ground state.", "The magnetic orders were compared without spin–orbit coupling, which is strong on Rh, and can change which is lowest.", "r²SCAN+U can choose the wrong magnetic order, or give one to a crystal that really has none.", "With a U, an order of the d orbitals can distort a crystal far more than it really does."], "caution": "Some of these results are doubtful; see the notes after them.", "values": {"sites": {"Mn": {"Vzz_1e21_V_per_m2": -3.12, "asymmetry": 0.5, "isotope": "55Mn", "quadrupole_coupling_size_MHz": 24.9, "highest_NQR_line_MHz": 7.16}, "Rh": {"Vzz_1e21_V_per_m2": 6.54, "asymmetry": 0.23}, "Sb": {"Vzz_1e21_V_per_m2": 5.72, "asymmetry": 0.41, "Vzz_axis": "at 70° to its shortest bond (to O)", "isotope": "121Sb", "quadrupole_coupling_size_MHz": 75.2, "highest_NQR_line_MHz": 21.9}, "O1": {"Vzz_1e21_V_per_m2": -9.96, "asymmetry": 0.19, "isotope": "17O", "quadrupole_coupling_size_MHz": 6.17, "highest_NQR_line_MHz": 1.84}, "O2": {"Vzz_1e21_V_per_m2": -10.9, "asymmetry": 0.26, "isotope": "17O", "quadrupole_coupling_size_MHz": 6.77, "highest_NQR_line_MHz": 2.0}, "O3": {"Vzz_1e21_V_per_m2": -11.4, "asymmetry": 0.1, "isotope": "17O", "quadrupole_coupling_size_MHz": 7.06, "highest_NQR_line_MHz": 2.11}}}, "structure": {"cell": {"a": 5.192, "b": 8.691, "c": 8.707, "beta": 93.17}, "sites": [["Mn", "4a", 0, 0, 0], ["Rh", "4e", 0, 0.3314, 0.25], ["Sb", "4e", 0, 0.6656, 0.25], ["O", "8f", 0.1454, 0.4968, 0.1293], ["O", "8f", 0.163, 0.167, 0.1263], ["O", "8f", 0.1647, 0.1719, 0.6273]], "relaxed_in": "r²SCAN+U (U = 1.7 eV on Mn)", "starting_structure": "a calculated one from the Alexandria database"}, "ground_state": {"method": "r²SCAN+U", "program": "dft", "energy_above_hull_meV_per_atom": 131, "magnetic_order": "ferrimagnetic"}, "notes_on_the_results": {"notes": ["By Löwdin's projections, Sb's p orbital along the axis of Vzz holds 0.57 electrons, and the two across it 0.59 each on average. These counts move charge from anions to cations, so they compare only between sites with like neighbours, and to about 0.03 electron. In our tests an imbalance of under 0.2 electron followed the gradient poorly.", "At Mn, Rh, O1, O2 and O3, a coarser mesh of k-points may change the gradient by up to a quarter, or by 0.04 × 10²¹ V/m² where it is small.", "The remaining notes are on the crystal's structure and ground state.", "The electrons with a U may settle in several states, and this is the lowest that a search found in this cell.", "The crystal comes out as a metal with its U, which suits insulators: a U favours moments, and an order of charges or orbitals that would open a gap can be missed.", "r²SCAN+U can leave a compound of trivalent Mn without a gap, and in another magnetic order, where the real one is an insulating antiferromagnet.", "The search for its ground state included starts in which octahedra of Mn had been given a Jahn–Teller distortion. Other distortions weren't searched for, so the crystal may be unstable against one.", "Its competing phases had fewer starts in their searches, so one with Mn may have a lower state too, which would raise the energy above the hull."]}, "run_times": {"this_property": ["r²SCAN+U single point with electric field gradients, 2 runs (18 atoms, spin-polarised): 99 s (500 k-points) and 4.5 min (960 k-points) on 16 vCPUs (Intel Xeon).", "r²SCAN+U single point (18 atoms, 600 k-points, spin-polarised): 3.3 min on 16 vCPUs (Intel Xeon).", "Together these used 2.5 vCPU-hours."]}}